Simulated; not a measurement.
{"formula": "TlAlO2", "space_group": "Fd-3m", "property": "spin–orbit splittings at the band edges", "method": {"name": "r²SCAN with spin–orbit coupling", "program": "dft", "known_error": "In our tests on 11 semiconductors with no atom heavier than tellurium, r²SCAN's split-off energies were typically 5% under the measured ones (in Carrier and Wei, arXiv:cond-mat/0403409), while its gaps are usually too narrow, and its spin splittings have had only one test against measurement (Sakano et al., arXiv:1205.3005)."}, "notes": ["The bands, and so the gap, were made self-consistent with spin–orbit coupling, with no atom moved.", "The crystal has an inversion, which with time reversal keeps every level twofold, so no band's spins are split.", "The remaining notes are on the crystal's structure and ground state.", "A real form can lie above another if it is made at high pressure or temperature. DFT can also misrank two forms, as r²SCAN puts rutile above anatase, and hcp Co above bcc.", "The gap in r²SCAN is typically 20 to 30% too narrow, by our tests.", "With spin–orbit coupling a gap in r²SCAN is usually too narrow, so it needn't be nearer the real one than the gap without."], "caution": "The crystal's structure or ground state is in some doubt; see the notes after the results.", "structure": {"origin_choice": 2, "cell": {"a": 7.997}, "sites": [["Tl", "8a", 0.125, 0.125, 0.125], ["Al", "8b", 0.375, 0.375, 0.375], ["O", "16d", 0.5, 0.5, 0.5]], "relaxed_in": "r²SCAN", "starting_structure": "a measured one from the Crystallography Open Database"}, "values": {"r²SCAN_gap_without_the_coupling_eV": 2.64, "r²SCAN_gap_with_the_coupling_eV": 2.01, "valence_top_at": "L", "conduction_bottom_at": "Γ", "valence_spin_splitting_meV": 0, "valence_spin_splitting_coefficient_α_eV_Å": 0, "conduction_spin_splitting_meV": 0, "conduction_spin_splitting_coefficient_α_eV_Å": 0}, "ground_state": {"method": "r²SCAN", "program": "dft", "energy_above_hull_meV_per_atom": 58, "magnetic_order": "none"}, "notes_on_the_results": {"notes": ["Without the coupling, neither edge is a threefold level that lies clear of the other bands, so no split-off energy is given.", "The remaining notes are on the crystal's structure and ground state.", "Its volume ends 7% larger than in the measured structure from which it began, which is beyond the usual error.", "The crystal's relaxation began in space group R-3m with 8 atoms in the primitive cell, and ended within 0.03 Å of the higher symmetry of space group Fd-3m.", "The crystal lies 58 meV per atom above another structure of this formula, one from Alexandria in space group R32."]}, "run_times": {"this_property": ["r²SCAN+SOC single point with band energies (8 atoms, 4×4×4 k-mesh, with a search for the band edges over many further k-points): 6 s on 16 vCPUs (AMD EPYC)."]}}